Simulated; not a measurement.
{"formula": "C12H10CoKN10", "space_group": "C2/c", "property": "relaxed structure and formation energy", "method": {"name": "r²SCAN+rVV10", "program": "dft", "known_error": "On molecular and organic crystals with hydrogen in our tests, none with a Hubbard U, it put 14 formation energies 0.1 eV per atom below their measured enthalpies, and made volumes 5% too small, on average. Its competing phases and elements may have used any of our builds. Put on one zero, their energies agreed within 0.13 meV per atom in nine of ten, but about one magnetic run in fifty ended in another state."}, "notes": ["The hull is built from a list of measured and predicted phases of these elements, in the same method. Most of those were relaxed by a learned potential and then loosely by DFT, which in a few left the potential's cell as it was.", "In our tests the cohesive energies of 22 transition metals missed by 0.4 eV per atom on average, and a compound carries its elements' errors in proportion.", "The formation energy leaves out zero-point energy, which matters with so much hydrogen, and in our tests those of compounds rich in N–H bonds lay 0.06 to 0.19 eV per atom below their measured enthalpies.", "An organic compound can lie far above the hull and still keep, since its bonds change only over high barriers.", "The groups are judged by their atoms' distances, and leave out bonds to metals.", "A label such as C1 counts that element's sites, in the structure's order.", "Our list of phases has no other structure of this formula, so none was compared.", "The gap in r²SCAN+rVV10 is typically 20 to 30% too narrow, by our tests."], "values": {"formation_energy_eV_per_atom": -0.013, "energy_above_hull_meV_per_atom": 200, "cohesive_energy_eV_per_atom": 5.0, "band_gap_eV": 4.45, "gap_is_direct": false, "least_direct_gap_eV": 4.48, "density_g_per_cm3": 1.64, "volume_Å3_per_atom": 11.66, "magnetic_order": "none", "covalent_groups_of_non_metals_per_formula_unit": {"C3H5N2": 2, "CN": 6}, "dimensions_of_bonding": 3, "is_polar": false, "nearest_neighbours_Å": {"N–H": 1.01, "C–H": 1.07, "C–N": 1.16, "Co–C": 1.87, "K–N": 2.83}, "neighbours": {"K": "6 N (2 at 2.83, 2 at 2.85 and 2 at 2.87 Å) [KN₆ octahedron, angles 75 to 107°]", "Co": "6 C (2 at 1.87 and 4 at 1.88 Å) [CoC₆ octahedron]", "C1": "1 H at 1.07 Å and 2 N at 1.33 Å (N–C–N 107°)", "C2 and C3": "1 H at 1.07 to 1.08 Å, 1 C at 1.36 Å and 1 N at 1.37 Å (C–C–N 107°)", "C4, C5 and C6": "1 N at 1.16 Å and 1 Co at 1.87 to 1.88 Å (N–C–Co 176 to 177°)", "N1, N2 and N4": "1 C at 1.16 Å and 1 K at 2.83 to 2.87 Å", "N3 and N5": "1 H at 1.01 to 1.03 Å and 2 C at 1.33 to 1.37 Å (C–N–C 110°)", "H1, H3 and H5": "1 C at 1.07 to 1.08 Å", "H2": "1 N at 1.01 Å, facing 1 N at 2.34 Å (N–H···N 126°)", "H4": "1 N at 1.03 Å, facing 1 N at 1.89 Å (N–H···N 167°)"}, "lowest_mixture_of_other_formulas": [{"formula": "C3H6N6", "space_group": "P2_1/c", "share_of_atoms": 0.625, "formation_energy_eV_per_atom": -0.23}, {"formula": "C", "share_of_atoms": 0.213}, {"formula": "K2CN2", "space_group": "C2/m", "share_of_atoms": 0.073, "formation_energy_eV_per_atom": -0.634, "structure_is_from": "the Materials Project"}, {"formula": "NH3", "space_group": "P2_13", "share_of_atoms": 0.059, "formation_energy_eV_per_atom": -0.365, "structure_is_from": "the Materials Project"}, {"formula": "Co", "share_of_atoms": 0.029}], "energy_above_that_mixture_meV_per_atom": 200}, "measured": ["Measured at 93 K: a = 13.427 Å, b = 8.732 Å, c = 15.083 Å and β = 111.70° (Zhang et al., Chemical communications (Cambridge, England), 2015; COD 7116231). The relaxed volume is 3.5% smaller. In the measured cell, the relaxed fractional coordinates put every atom but H within 0.16 Å of its measured place, and every H within 0.40 Å. A measured place of H is often rough, above all where it was found with X-rays, which hardly see H and put it too near the atom that it is bonded to.", "Measured: volume 12.08 Å³/atom (93 K, diffraction)."], "structure": {"cell": {"a": 13.161, "b": 8.715, "c": 14.898, "beta": 111.92}, "sites": [["K", "4e", 0, 0.2478, 0.25], ["Co", "4c", 0.25, 0.25, 0], ["C", "8f", 0.118, 0.3494, 0.568], ["C", "8f", 0.12, 0.2228, 0.6971], ["C", "8f", 0.1248, 0.1185, 0.6311], ["C", "8f", 0.1598, 0.273, 0.0715], ["C", "8f", 0.1665, 0.0858, 0.9291], ["C", "8f", 0.1676, 0.3961, 0.9087], ["N", "8f", 0.1077, 0.2902, 0.119], ["N", "8f", 0.1208, 0.022, 0.3871], ["N", "8f", 0.1166, 0.3649, 0.6563], ["N", "8f", 0.1208, 0.4913, 0.8541], ["N", "8f", 0.1236, 0.2004, 0.552], ["H", "8f", 0.114, 0.44, 0.5178], ["H", "8f", 0.1112, 0.467, 0.687], ["H", "8f", 0.1178, 0.2082, 0.7678], ["H", "8f", 0.1227, 0.1523, 0.4889], ["H", "8f", 0.1279, -0.0049, 0.633]], "relaxed_in": "r²SCAN+rVV10", "before_relaxation": {"source": "a measured one from the Crystallography Open Database", "space_group": "C2/c", "cell": {"a": 13.427, "b": 8.732, "c": 15.083, "beta": 111.7}, "sites": [["K", "4e", 0, 0.2487, 0.25], ["Co", "4c", 0.25, 0.25, 0], ["C", "8f", 0.1189, 0.3517, 0.5764], ["C", "8f", 0.1213, 0.2067, 0.6926], ["C", "8f", 0.1239, 0.1214, 0.6262], ["C", "8f", 0.1639, 0.2646, 0.0753], ["C", "8f", 0.1646, 0.0876, 0.9257], ["C", "8f", 0.1651, 0.4004, 0.9129], ["N", "8f", 0.1148, 0.2774, 0.1232], ["N", "8f", 0.1179, 0.0164, 0.384], ["N", "8f", 0.1184, 0.3565, 0.6621], ["N", "8f", 0.1175, 0.4921, 0.859], ["N", "8f", 0.1218, 0.2114, 0.5533], ["H", "8f", 0.1174, 0.4359, 0.5382], ["H", "8f", 0.1166, 0.4375, 0.6939], ["H", "8f", 0.1213, 0.1747, 0.7514], ["H", "8f", 0.1222, 0.1796, 0.4995], ["H", "8f", 0.1269, 0.015, 0.6274]]}}, "notes_on_the_results": {"notes": ["DFT reaches this structure both by itself and after a learned potential has taken the relaxation's first steps. No distortion of lower symmetry was looked for, except any that an order of spins or orbitals brings, so the crystal may be unstable against one.", "The formation energy is relative to bcc K, ferromagnetic fcc Co (lower in r²SCAN+rVV10 than its usual form), graphite, N₂ molecules and H₂ molecules.", "No moments survive from a start with parallel spins.", "The band gap is indirect, from the zone-boundary point k = (1, 0, 0) to the zone-boundary point k = (0.5, 0.5, −0.5). The least direct gap lies at the zone-boundary point k = (1, 0, 0). Here k is in the reciprocal axes of the conventional cell."]}, "run_times": {"relaxation_and_ground_state": ["The learned potential PET-OMat, first guess at the structure, which DFT may not use (68 atoms): 22 s on 4 vCPUs (AMD EPYC).", "r²SCAN+rVV10 single point, 4 runs (68 atoms, 15 k-points, spin-polarised): 15 to 17 s each on 16 vCPUs (AMD EPYC), summing to 64 s.", "r²SCAN+rVV10 relaxation, 4 runs (68 atoms): from 12 s (15 k-points, 2 steps) to 36 s (15 k-points, 12 steps) on 16 vCPUs (AMD EPYC), summing to 95 s.", "r²SCAN+rVV10 single point with band energies, 2 runs (68 atoms, 15 k-points): 24 s (bands at 42 k-points) and 30 s (bands at 53 k-points) on 16 vCPUs (AMD EPYC).", "Together these used 58 vCPU-minutes."]}}